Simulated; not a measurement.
{"formula": "CaY5Te6", "space_group": "C2/m", "property": "plasma frequency and Fermi velocity", "method": {"name": "r²SCAN+rVV10", "program": "The DFT code and BoltzTraP2 26.3.1", "known_error": "In our tests on 28 metals, its plasma frequencies missed the measured ones by 13% in the median and were mostly too high, most of all in the magnets Fe and FeSn, at 1.7 and 2.6 times the measured."}, "notes": ["BoltzTraP2 interpolated the bands from 3757 irreducible k-points. The sums over the Fermi surface are at 300 K, without spin–orbit coupling. The plasma frequency is Drude's, unscreened. All electrons are taken to have one mean free path λ, which isn't calculated. Correlations that make electrons heavier are left out."], "values": {"plasma_frequency_eV": 3.99, "rms_fermi_velocity_1e5_m_per_s": 6.12, "resistivity_times_mean_free_path_1e-16_ohm_m2": 20.2, "lowest_plasma_frequency_eV": 3.53, "highest_plasma_frequency_eV": 4.38, "resistivity_times_mean_free_path_along_best_axis_1e-16_ohm_m2": 17.2, "resistivity_times_mean_free_path_along_worst_axis_1e-16_ohm_m2": 24.5}, "structure": {"cell": {"a": 7.538, "b": 13.114, "c": 7.533, "beta": 109.64}, "sites": [["Ca", "2a", 0, 0, 0], ["Y", "2d", 0, 0.5, 0.5], ["Y", "4g", 0, 0.3322, 0], ["Y", "4h", 0, 0.1651, 0.5], ["Te", "4i", 0.2514, 0, 0.7522], ["Te", "8j", 0.2489, 0.3332, 0.7481]], "relaxed_in": "r²SCAN+rVV10", "starting_structure": "a calculated one from the Alexandria database"}, "ground_state": {"method": "r²SCAN+rVV10", "program": "dft", "energy_above_hull_meV_per_atom": 35, "magnetic_order": "none"}, "notes_on_the_results": {"notes": ["The plasma frequency is 4.38 eV at 5° from [101], 4.01 along b and 3.53 at 5° from [10−1], with a root mean square of 3.99. On their own k-mesh, these sums have 0.48 states per eV and atom at the Fermi level.", "The resistivity times λ is 17.2 × 10⁻¹⁶ Ω m² at 3° from [101], 20.2 along b and 24.5 at 3° from [10−1], with a harmonic mean of 20.2."]}, "run_times": {"this_property": ["r²SCAN+rVV10 single point with band energies, 11 runs (12 atoms, 135 k-points): from 13 s (bands at 68 k-points) to 74 s (bands at 1,241 k-points) on 16 vCPUs (AMD EPYC), summing to 7.8 min.", "BoltzTraP2, band interpolation and Boltzmann transport, 4 runs (12 atoms, 6 bands): from 5 s (68 irreducible k-points) to 14 s (1,241 irreducible k-points) on 4 vCPUs (AMD EPYC), summing to 33 s.", "BoltzTraP2, band interpolation and Boltzmann transport (12 atoms, 6 bands, 3,757 irreducible k-points): 36 s on 32 vCPUs (AMD EPYC).", "Together these used 2.4 vCPU-hours."]}}